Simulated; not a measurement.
{"formula": "Mg5Te4S", "space_group": "I-4m2", "property": "vacancy", "of": {"defect": "S vacancy", "charge": 0}, "method": {"name": "r²SCAN+rVV10 supercell, relaxed in a fixed cell", "program": "dft", "known_error": "In 25 pure metals the vacancy's energy was 0.3 eV from the measured one on average and up to 1.1 eV off, and five vacancies other than O's in compounds with a gap were 0.2 to 1.1 eV too low; no alloy or metallic compound was checked, and of magnetic compounds only two oxides, whose O vacancies were 0.3 and 0.9 eV too high."}, "notes": ["It is in a supercell of 60 atoms that repeats every 10.0 Å.", "In the compound the chemical potential of S is at most its element's, and wherever it is lower, the vacancy costs less by as much.", "Only the neutral defect was calculated, though in a crystal with a gap a charged one may cost less.", "The values leave out spin–orbit coupling.", "The remaining notes are on the crystal's structure and ground state.", "The gap in r²SCAN+rVV10 is typically 20 to 30% too narrow, by our tests.", "With spin–orbit coupling a gap in r²SCAN+rVV10 is usually too narrow, so it needn't be nearer the real one than the gap without."], "values": {"formation_energy_with_its_atom_put_in_its_element_eV": 4.73, "the_same_with_no_atom_moved_eV": 4.86, "element_as": "orthorhombic S₈ (space group Fddd)", "change_of_net_moment_muB": 0.0}, "structure": {"cell": {"a": 4.467, "c": 30.93}, "sites": [["Mg", "2a", 0, 0, 0], ["Mg", "4e", 0, 0, 0.2126], ["Mg", "4e", 0, 0, 0.3932], ["Te", "4f", 0, 0.5, 0.0534], ["Te", "4f", 0, 0.5, 0.6599], ["S", "2c", 0, 0.5, 0.25]], "relaxed_in": "r²SCAN+rVV10", "starting_structure": "a calculated one, made by putting other elements into a structure from the Materials Project or the Crystallography Open Database and relaxing it with the learned potential PET-OMat"}, "ground_state": {"method": "r²SCAN+rVV10", "program": "dft", "energy_above_hull_meV_per_atom": 38, "magnetic_order": "none"}, "notes_on_the_results": {"notes": ["Relaxing moves the nearest atoms: 4 Mg by 0.15 Å inwards.", "The crystal's gap in r²SCAN+rVV10 is 2.77 eV, and the vacancy leaves 2.0 electrons in it, about 0.9 eV above the valence band.", "A learned potential (PET-OMat) gave DFT its first guess, and found no other low minimum by pushing the atoms around this vacancy."]}, "run_times": {"this_property": ["The learned potential PET-OMat, relaxations of a supercell with a vacancy (59 atoms, 1 defect position): 40 s on 16 vCPUs (AMD EPYC).", "r²SCAN+rVV10 relaxation in a fixed cell, 2 runs (4 k-points, 4 steps): 30 s (60 atoms) and 35 s (59 atoms) on 16 vCPUs (Intel Xeon).", "r²SCAN+rVV10 single point, 6 runs: from 5 s (10 atoms, 24 k-points) to 2.9 min (59 atoms, 4 k-points, spin-polarised) on 4 vCPUs, summing to 10 min.", "Together these used 70 vCPU-minutes.", "Its runs, timed or not, include those on the perfect crystal, but not any shared ones behind its element's energy."]}}